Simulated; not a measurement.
{"material": "amorphous SiO₂/largely crystalline HfO₂ with an oxide layer of 75% Ba and 25% V", "family": "dipole layers between amorphous silica and largely crystalline hafnia", "design": {"dopant": "V", "codopant": "Ba", "share": 75}, "added_cations_1e14_per_cm2": {"Ba": 5.44, "V": 1.81}, "method": "Learned potentials made this structure. NEP89 quenched the two films, and PET-MAD relaxed them, and then, with every mass set to 25 u, melted the middle of the stack at 5000 K, held it at 3200 K for 4.5 ps, cooled it to 1400 K in 9 ps and then to 100 K, and relaxed it. r²SCAN at 500 eV (PAW, Γ point, dipole correction) then relaxed it for up to 12 steps, towards 0.12 eV/Å. Atoms tagged 0 stayed where the potentials put them, and those tagged 2 moved as one body. The undoped stacks' and crystalline oxides' values were calculated beforehand in the DFT code, with the same PAW files. A threshold shift is the vacuum step of a blank, which is the same stack with a layer of HfO₂, less this stack's.", "check_against_measurements": "This method missed its check: for six elements, differences between mean shifts were 0.32 V off, where 0.25 was allowed and predicting no change gives 0.44. That supports a large change's direction, and not its size. The other quantities are unchecked. No measured shift was compared for Ba. No measured shift was compared for V.", "limits": "There is no silicon channel, gate metal or fixed charge, and the layer was put at the interface by hand. The potentials have no explicit long-range electrostatics. PET-MAD's energies favour large dipoles more than r²SCAN's do, so it probably exaggerates differences between layers. The slab's free faces can set its gap. The melt's height is fixed by an assumed volume for each oxide, which the added thickness mostly repeats.", "note": "This is one small glass. Its step scatters from glass to glass by 0.6 to 1.2 V, depending on the layer, so only the mean of many is a prediction. A state's shares are as the DFT code divides it among the atoms, and another division would give other shares.", "zero_of_the_shifts": "The blank only adds HfO₂ to HfO₂, which should shift nothing, yet its vacuum step lies 0.26 ± 0.05 V from that of the stack with no layer, for an unknown cause. So the zero of these shifts is unsure by about that much, and those from the blank were mostly more negative than the measured ones.", "threshold_shift_of_all_cells_V": {"mean": -1.229, "standard_error": 0.091, "cells": 128, "mean_from_the_stack_with_no_layer": -0.965}, "r2SCAN": {"vacuum_step_hafnia_less_silica_eV": -0.865, "slab_gap_eV": 2.899, "highest_filled_state_shares": {"Si": 0.0, "O": 0.93, "Hf": 0.04, "Ba": 0.02, "V": 0.0}, "lowest_empty_state_shares": {"Si": 0.0, "O": 0.27, "Hf": 0.02, "Ba": 0.01, "V": 0.7}, "threshold_shift_V": -0.097, "largest_force_left_eV_per_angstrom": 0.091, "dopants": {"Ba": {"effective_coordination_number": 5.8, "oxygen_bond_angstrom": 2.734, "share_of_its_oxygens_on_Si": 0.53, "share_of_its_oxygens_on_Hf": 0.4}, "V": {"effective_coordination_number": 3.84, "oxygen_bond_angstrom": 1.723, "share_of_its_oxygens_on_Si": 0.11, "share_of_its_oxygens_on_Hf": 0.44}}, "Si_O_Si_bridges": 44, "oxygens_on_one_Si": 9, "O_O_bonds": 0}, "structure_from_the_learned_potentials": {"cell_angstrom": [10.5, 10.5, 30.0], "elements": "Si O Si O O Si Si O Si O O O O Si O Si O O O O Si O Si O O Si Si Si O O O O Si O O Si O O O Si O O O Si O Si O O O O O O O Si Si O O O O O O O Si Si Si O Si O O Si O O Hf Hf Hf Hf Hf O O O Hf Hf O Hf Hf O O O O O O Hf O O O O O O Hf Hf O Hf O O O O O O Hf O O O Hf O Hf O Hf Hf O O O O O Hf O Hf O O O O O Hf Hf O Hf Hf O O O O O O O O O O O O O O O Ba O Ba Ba Ba O Ba Ba V O O V", "tags": "1111001010010000000001011110000101010010101000101011001100011111111100112221222221112211211212121111121211121212221211212212121212211221211121221111111111111111111", "positions_angstrom": [[7.08, 4.745, 9.231], [5.315, 1.953, 12.018], [1.276, 2.692, 17.155], [6.866, 6.319, 18.916], [0.617, 8.298, 5.868], [5.634, 7.336, 8.549], [4.839, 3.082, 10.932], [6.863, 6.361, 8.999], [9.792, 7.904, 11.327], [8.092, 10.269, 7.945], [0.619, 5.64, 6.004], [5.019, 8.046, 9.845], [3.835, 1.949, 5.378], [0.667, 4.243, 6.834], [4.625, 6.351, 7.723], [8.202, 0.136, 6.35], [4.425, 3.103, 7.62], [7.179, 9.641, 5.538], [0.771, 4.534, 8.433], [8.822, 2.155, 8.579], [4.677, 1.736, 8.458], [5.905, 3.92, 9.997], [8.435, 2.931, 7.212], [2.479, 8.85, 9.985], [7.351, 5.026, 12.918], [3.085, 5.634, 11.536], [5.213, 0.387, 12.628], [1.352, 7.004, 6.464], [7.817, 1.752, 6.227], [5.42, 7.312, 5.377], [9.778, 3.491, 6.512], [10.351, 8.885, 10.166], [3.579, 0.453, 6.021], [8.946, 1.322, 12.911], [2.006, 3.444, 6.402], [3.819, 8.536, 10.824], [9.753, 10.49, 5.87], [1.272, 7.04, 8.098], [3.698, 7.148, 11.798], [5.799, 8.831, 5.943], [4.332, 9.807, 11.695], [2.869, 7.014, 5.916], [0.098, 2.364, 16.162], [7.788, 0.97, 8.993], [6.238, 1.427, 8.782], [0.658, 9.84, 6.366], [8.304, 4.577, 10.317], [2.009, 0.063, 5.812], [10.416, 6.429, 10.287], [0.725, 9.852, 7.975], [8.17, 0.625, 10.505], [8.404, 6.959, 11.558], [3.978, 0.544, 7.599], [3.627, 3.347, 6.224], [0.492, 5.906, 13.013], [1.218, 0.68, 10.206], [5.976, 8.555, 7.536], [4.214, 4.76, 5.625], [7.401, 4.099, 7.735], [2.01, 5.38, 12.749], [0.324, 7.435, 12.561], [3.996, 2.145, 9.884], [8.418, 5.333, 11.788], [1.028, 5.963, 9.27], [8.284, 0.117, 12.098], [4.036, 4.318, 11.655], [1.102, 9.74, 9.584], [9.913, 4.844, 12.389], [4.566, 9.791, 5.46], [4.319, 6.324, 6.12], [4.753, 0.326, 14.137], [2.402, 5.603, 10.083], [6.818, 4.459, 23.091], [9.405, 2.705, 24.19], [4.155, 9.708, 24.183], [2.655, 4.428, 19.298], [9.407, 9.705, 24.187], [8.258, 0.959, 24.615], [5.409, 6.206, 22.607], [2.687, 6.208, 22.802], [1.571, 4.458, 23.094], [5.388, 6.075, 20.361], [3.259, 8.38, 17.252], [10.134, 2.797, 20.484], [9.404, 6.204, 24.189], [5.449, 4.461, 24.566], [9.299, 8.032, 20.901], [1.306, 4.43, 20.891], [0.199, 7.96, 24.556], [4.217, 7.759, 20.204], [6.033, 2.037, 18.728], [1.572, 7.959, 23.086], [9.093, 9.625, 18.8], [8.257, 4.458, 24.618], [2.063, 4.101, 17.252], [0.198, 4.454, 24.564], [9.348, 5.089, 16.823], [1.252, 0.976, 20.959], [2.616, 8.213, 19.03], [2.3, 0.982, 19.236], [3.515, 2.519, 19.622], [6.82, 7.953, 23.088], [5.507, 6.344, 15.887], [2.684, 2.71, 22.806], [6.261, 0.928, 20.996], [9.354, 4.686, 20.459], [1.768, 6.306, 19.087], [0.16, 2.7, 22.608], [5.37, 2.781, 20.445], [7.939, 6.204, 22.796], [3.76, 10.172, 19.484], [5.406, 2.716, 22.607], [6.822, 0.958, 23.088], [2.684, 9.709, 22.795], [10.36, 9.766, 20.502], [5.448, 0.96, 24.555], [7.752, 0.993, 18.773], [5.366, 9.563, 20.502], [8.258, 7.951, 24.615], [6.615, 4.367, 20.804], [7.934, 2.71, 22.801], [3.008, 7.962, 24.613], [9.186, 0.977, 20.555], [4.155, 2.71, 24.192], [1.339, 8.072, 20.944], [1.569, 0.958, 23.088], [6.619, 7.914, 20.978], [3.008, 0.957, 24.614], [4.073, 4.62, 20.761], [0.157, 9.709, 22.602], [5.449, 7.959, 24.559], [7.988, 8.02, 19.39], [8.312, 4.839, 18.603], [3.008, 4.462, 24.623], [4.156, 6.209, 24.192], [0.152, 6.342, 20.465], [5.407, 9.704, 22.6], [7.937, 0.849, 16.855], [0.318, 5.801, 14.623], [8.71, 2.844, 18.927], [0.164, 6.204, 22.609], [4.553, 3.9, 16.048], [0.198, 0.953, 24.562], [7.931, 9.706, 22.806], [6.562, 9.576, 18.926], [9.407, 6.629, 18.834], [8.618, 7.525, 15.472], [6.737, 10.258, 12.538], [0.474, 7.5, 16.686], [2.285, 1.367, 17.216], [4.41, 5.35, 18.4], [10.166, 10.098, 16.411], [1.184, 9.751, 18.902], [8.339, 2.947, 15.029], [2.756, 6.283, 15.876], [4.805, 0.344, 16.607], [6.964, 4.207, 17.164], [6.682, 7.454, 13.663], [10.447, 2.528, 10.85], [5.435, 4.972, 16.892], [0.9, 2.644, 18.858], [9.041, 9.194, 12.227], [9.847, 6.516, 15.973]]}, "structure_after_r2SCAN": {"cell_angstrom": [10.5, 10.5, 30.0], "elements": "Si O Si O O Si Si O Si O O O O Si O Si O O O O Si O Si O O Si Si Si O O O O Si O O Si O O O Si O O O Si O Si O O O O O O O Si Si O O O O O O O Si Si Si O Si O O Si O O Hf Hf Hf Hf Hf O O O Hf Hf O Hf Hf O O O O O O Hf O O O O O O Hf Hf O Hf O O O O O O Hf O O O Hf O Hf O Hf Hf O O O O O Hf O Hf O O O O O Hf Hf O Hf Hf O O O O O O O O O O O O O O O Ba O Ba Ba Ba O Ba Ba V O O V", "tags": "1111001010010000000001011110000101010010101000101011001100011111111100112221222221112211211212121111121211121212221211212212121212211221211121221111111111111111111", "positions_angstrom": [[7.06, 4.748, 9.21], [5.338, 2.02, 11.932], [1.116, 3.111, 16.549], [6.638, 6.74, 18.323], [0.617, 8.298, 5.868], [5.634, 7.336, 8.549], [4.79, 3.149, 10.892], [6.863, 6.361, 8.999], [9.74, 7.907, 11.238], [8.092, 10.269, 7.945], [0.619, 5.64, 6.004], [4.971, 7.988, 9.839], [3.835, 1.949, 5.378], [0.667, 4.243, 6.834], [4.625, 6.351, 7.723], [8.202, 0.136, 6.35], [4.425, 3.103, 7.62], [7.179, 9.641, 5.538], [0.771, 4.534, 8.433], [8.822, 2.155, 8.579], [4.677, 1.736, 8.458], [5.844, 3.985, 9.96], [8.435, 2.931, 7.212], [2.416, 8.835, 9.964], [7.216, 5.094, 12.772], [3.006, 5.669, 11.558], [5.157, 0.446, 12.471], [1.352, 7.004, 6.464], [7.817, 1.752, 6.227], [5.42, 7.312, 5.377], [9.778, 3.491, 6.512], [10.275, 8.919, 10.108], [3.579, 0.453, 6.021], [8.99, 1.274, 12.907], [2.006, 3.444, 6.402], [3.767, 8.537, 10.776], [9.753, 10.49, 5.87], [1.272, 7.04, 8.098], [3.614, 7.196, 11.813], [5.799, 8.831, 5.943], [4.356, 9.861, 11.491], [2.869, 7.014, 5.916], [-0.008, 2.727, 15.517], [7.788, 0.97, 8.993], [6.238, 1.427, 8.782], [0.658, 9.84, 6.366], [8.287, 4.544, 10.283], [2.009, 0.063, 5.812], [10.352, 6.441, 10.222], [0.725, 9.852, 7.975], [8.165, 0.649, 10.501], [8.346, 6.982, 11.431], [3.978, 0.544, 7.599], [3.627, 3.347, 6.224], [0.383, 5.994, 13.042], [1.188, 0.68, 10.226], [5.976, 8.555, 7.536], [4.214, 4.76, 5.625], [7.401, 4.099, 7.735], [1.9, 5.432, 12.747], [0.288, 7.492, 12.455], [3.965, 2.171, 9.862], [8.349, 5.372, 11.711], [1.0, 5.966, 9.255], [8.257, 0.13, 12.074], [3.961, 4.35, 11.645], [1.06, 9.753, 9.578], [9.81, 4.925, 12.404], [4.566, 9.791, 5.46], [4.319, 6.324, 6.12], [4.524, 0.346, 13.896], [2.356, 5.634, 10.095], [6.556, 4.873, 22.486], [9.144, 3.12, 23.584], [3.894, 10.122, 23.577], [2.426, 4.803, 18.718], [9.146, 10.119, 23.582], [7.997, 1.373, 24.01], [5.147, 6.62, 22.001], [2.426, 6.622, 22.197], [1.31, 4.873, 22.488], [5.136, 6.495, 19.754], [3.215, 8.823, 16.725], [9.924, 3.185, 19.902], [9.143, 6.618, 23.584], [5.188, 4.875, 23.961], [9.052, 8.383, 20.241], [1.066, 4.812, 20.306], [-0.063, 8.375, 23.95], [3.963, 8.156, 19.586], [5.809, 2.444, 18.16], [1.31, 8.373, 22.481], [8.849, 10.042, 18.216], [7.996, 4.873, 24.012], [1.908, 4.514, 16.67], [-0.063, 4.868, 23.958], [9.285, 5.222, 16.541], [0.98, 1.417, 20.357], [2.355, 8.636, 18.394], [2.049, 1.394, 18.65], [3.279, 2.901, 19.089], [6.559, 8.368, 22.482], [5.297, 6.57, 15.323], [2.423, 3.125, 22.201], [6.032, 1.323, 20.392], [9.147, 5.128, 19.88], [1.58, 6.687, 18.56], [-0.101, 3.115, 22.002], [5.135, 3.192, 19.853], [7.678, 6.618, 22.19], [3.484, 10.571, 18.945], [5.144, 3.131, 22.001], [6.56, 1.372, 22.483], [2.423, 10.123, 22.189], [10.118, 10.152, 19.894], [5.186, 1.374, 23.949], [7.542, 1.373, 18.26], [5.101, 9.954, 19.912], [7.997, 8.365, 24.01], [6.396, 4.785, 20.173], [7.672, 3.124, 22.196], [2.747, 8.376, 24.008], [8.956, 1.356, 20.002], [3.894, 3.124, 23.587], [1.085, 8.498, 20.34], [1.308, 1.372, 22.483], [6.378, 8.335, 20.367], [2.746, 1.371, 24.008], [3.84, 5.039, 20.176], [-0.104, 10.124, 21.997], [5.187, 8.373, 23.954], [7.722, 8.442, 18.75], [8.038, 5.192, 18.123], [2.746, 4.876, 24.018], [3.895, 6.623, 23.586], [-0.054, 6.742, 19.866], [5.146, 10.118, 21.994], [7.738, 1.248, 16.344], [0.175, 6.102, 14.619], [8.458, 3.215, 18.441], [-0.098, 6.618, 22.004], [4.398, 4.074, 15.496], [-0.063, 1.368, 23.956], [7.67, 10.12, 22.2], [6.299, 9.987, 18.33], [9.221, 7.075, 18.097], [8.541, 7.82, 15.439], [6.696, 10.345, 12.511], [0.517, 7.978, 16.438], [2.121, 1.791, 16.657], [4.209, 5.667, 17.81], [9.964, 10.525, 15.719], [0.938, 10.181, 18.294], [8.152, 3.33, 14.707], [2.671, 6.794, 15.322], [4.643, 0.784, 16.26], [6.765, 4.542, 16.647], [6.682, 7.653, 13.463], [10.445, 2.538, 10.925], [5.207, 5.201, 16.334], [0.675, 3.067, 18.242], [8.937, 9.172, 12.176], [9.765, 6.898, 16.087]]}, "run_times": ["melt and quench of 2 cells with the learned potential PET-MAD, 64 runs (163 atoms): 2,195 to 5,053 s each on 4 vCPUs (AMD EPYC, Intel Xeon).", "r²SCAN relaxation, 128 runs (163 atoms): 127 to 901 s each on 16 vCPUs (AMD EPYC, Intel Xeon).", "HSE06 single point, 4 runs (163 atoms): 440 to 866 s each on 16 vCPUs (AMD EPYC, Intel Xeon)."]}